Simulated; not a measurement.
{"formula": "Zr8CuAl2", "space_group": "P4/mmm", "property": "plasma frequency and Fermi velocity", "method": {"name": "r²SCAN", "program": "The DFT code and BoltzTraP2 26.3.1", "known_error": "In our tests on 28 metals, its plasma frequencies missed the measured ones by 13% in the median and were mostly too high, most of all in the magnets Fe and FeSn, at 1.7 and 2.6 times the measured."}, "notes": ["BoltzTraP2 interpolated the bands from 234 irreducible k-points. The sums over the Fermi surface are at 300 K, without spin–orbit coupling. The plasma frequency is Drude's, unscreened. All electrons are taken to have one mean free path λ, which isn't calculated. Correlations that make electrons heavier are left out."], "values": {"plasma_frequency_eV": 2.64, "rms_fermi_velocity_1e5_m_per_s": 2.87, "resistivity_times_mean_free_path_1e-16_ohm_m2": 21.5, "lowest_plasma_frequency_eV": 2.16, "highest_plasma_frequency_eV": 2.85, "resistivity_times_mean_free_path_along_best_axis_1e-16_ohm_m2": 18.6, "resistivity_times_mean_free_path_along_worst_axis_1e-16_ohm_m2": 31.4}, "structure": {"cell": {"a": 4.357, "c": 12.21}, "sites": [["Zr", "2e", 0, 0.5, 0.5], ["Zr", "2g", 0, 0, 0.3192], ["Zr", "4i", 0, 0.5, 0.1411], ["Cu", "1c", 0.5, 0.5, 0], ["Al", "2h", 0.5, 0.5, 0.3158]], "relaxed_in": "r²SCAN", "starting_structure": "a calculated one from the Alexandria database"}, "ground_state": {"method": "r²SCAN", "program": "dft", "energy_above_hull_meV_per_atom": 93, "magnetic_order": "none"}, "notes_on_the_results": {"notes": ["The plasma frequency is 2.85 eV in the ab plane and 2.16 along c, with a root mean square of 2.64. On their own k-mesh, these sums have 0.68 states per eV and atom at the Fermi level.", "The resistivity times λ is 18.6 × 10⁻¹⁶ Ω m² in the ab plane and 31.4 along c, with a harmonic mean of 21.5."]}, "run_times": {"this_property": ["r²SCAN single point with band energies (11 atoms, 196 k-points, bands at 45 k-points): 28 s on 4 vCPUs (Intel Xeon).", "r²SCAN single point with band energies, 4 runs (11 atoms, 196 k-points): from 8 s (bands at 105 k-points) to 15 s (bands at 320 k-points) on 16 vCPUs (AMD EPYC), summing to 43 s.", "BoltzTraP2, band interpolation and Boltzmann transport, 3 runs (11 atoms): from 3 s (8 bands, 45 irreducible k-points) to 3 s (9 bands, 234 irreducible k-points) on 4 vCPUs (Intel Xeon), summing to 9 s.", "Together these used 14 vCPU-minutes."]}}